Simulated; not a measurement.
{"formula": "TlAgPuBr6", "space_group": "P-31c", "property": "magnetic ground state among collinear orders", "method": {"name": "r²SCAN+rVV10", "program": "dft", "known_error": "On compounds of Ce, Yb and the actinides in our tests, it told rightly whether a magnet has a net moment or is an antiferromagnet in 29 of 41, and gave moments to 30 of 43 that have no magnetic order."}, "notes": ["The moments are spins alone, and a site's is that within a sphere whose radius is about 0.4 of its atom's shortest bond.", "The values with spin–orbit coupling rest on a further run, with no atom moved and the spins started along c. All the others leave it out. A small change in an actinide's spin doesn't show that the coupling matters little.", "A partly filled 5f shell has several states in r²SCAN, and a calculation can end in one that is up to 0.1 eV per atom above the lowest, with another gap and another ranking of the magnetic orders.", "The moments on plutonium are the spins alone, without the orbital moment, which opposes the spin and is usually as large or larger. The real moments on plutonium, and their order, may be quite different, or they may vanish. With five 5f electrons plutonium's real moment is about 1 μB at most, and with six it is zero, so a larger spin here doesn't mean a larger real moment.", "r²SCAN puts the filled 5f levels of plutonium too high and the empty ones too low, so the real gap may be much wider than r²SCAN's, as it was by 1.5 to 2 eV in our tests of three dioxides.", "The ground state's two gaps alone don't show whether spin–orbit coupling has inverted the bands."], "caution": "Some of these results are doubtful; see the notes after them.", "structure": {"cell": {"a": 7.088, "c": 14.348}, "sites": [["Tl", "2b", 0, 0, 0], ["Ag", "2c", "1/3", "2/3", 0.25], ["Pu", "2d", "2/3", "1/3", 0.25], ["Br", "12i", 0.0094, 0.3685, 0.6335]], "relaxed_in": "r²SCAN+rVV10", "starting_structure": "a calculated one from the Alexandria database"}, "values": {"magnetic_order": "ferromagnetic", "kind_of_order_is_decided_in_this_method": false, "net_moment_μB_per_formula_unit": 4.0, "magnetisation_T": 0.15, "site_moments_μB": {"Pu": 4.07, "Br": -0.04}, "with_spin_orbit": {"sizes_of_spin_moments_μB": {"Pu": 3.85}, "net_spin_moment_μB_per_formula_unit": 3.86}, "without_it_on_the_same_k_points": {"sizes_of_spin_moments_μB": {"Pu": 4.07}, "net_spin_moment_μB_per_formula_unit": 4.0}, "list_of_orders": [{"order": "parallel spins", "energy_meV_per_magnetic_atom": 0}, {"order": "spins opposed in none of the Pu–Pu pairs at 7.09 Å and half at 8.26 Å", "energy_meV_per_magnetic_atom": 0.6}, {"order": "spins opposed in 2/3 of the Pu–Pu pairs at 7.09 Å and 2/3 at 8.26 Å", "energy_meV_per_magnetic_atom": 0.8}, {"order": "spins opposed in 2/3 of the Pu–Pu pairs at 7.09 Å and half at 8.26 Å", "energy_meV_per_magnetic_atom": 1.2}]}, "ground_state": {"method": "r²SCAN+rVV10", "program": "dft", "energy_above_hull_meV_per_atom": 37}, "notes_on_the_results": {"notes": ["By their coarse meshes of k-points, the list's energies can be several meV off.", "The magnetic order is undecided, since the lowest states are too close to rank with confidence. One of them has opposed spins and no net moment, and the values are for another. The spins lie 7.1 Å or more apart and hardly couple, so they would be paramagnetic at all but the lowest temperatures.", "This is the lowest state found from six collinear starts. The list's distances and energies, per Pu, are from rougher runs with fewer k-points, on the structure relaxed from parallel spins. With the full k-points, and relaxed only where that promised a gain, the best other state lies 0.6 meV per Pu higher. In the rougher runs, an opposed order at +1.2 meV per Pu has a gap in r²SCAN+rVV10 that is 0.05 eV wider than parallel spins'. The list leaves out further states, from +1.2 up."]}}